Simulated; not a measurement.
{"formula": "Ag8In2Ga3", "space_group": "P2/m", "property": "Bader charges", "method": {"name": "r²SCAN, with Bader's analysis of the density", "program": "our DFT code", "known_error": "In our tests on over 100 crystals, our DFT code's and VASP's mean charges of an element differed by 0.01 e in the median, and by about 0.3 e at most, in perchlorates, where our DFT code's match a calculation with all the electrons."}, "notes": ["Sites are numbered by element in the order of the structure's list, and are given only where an element's atoms differ by 0.05 e or more.", "A Bader charge is not an oxidation state: in a salt it's usually smaller, and in an alloy it also counts how the atoms share the space.", "Our own script averages the atoms' charges, and gives any maximum of the density on a bond between two like atoms of a non-metal or metalloid to those atoms.", "Electrons between the atoms, as in an electride, count as an atom's unless the density has a maximum there."], "values": {"mean_charges_e": {"Ag": -0.14, "In": 0.27, "Ga": 0.2}, "charges_of_unlike_sites_e": {"Ag1": -0.2, "Ag2": -0.08, "Ag3": -0.13, "Ag4": -0.15, "Ga1": 0.15, "Ga2": 0.22}, "mean_basin_volumes_Å3": {"Ag": 18.9, "In": 20.2, "Ga": 16.2}}, "structure": {"cell": {"a": 9.471, "b": 3.042, "c": 9.512, "beta": 118.97}, "sites": [["Ag", "2m", 0.2138, 0, 0.3129], ["Ag", "2m", 0.3444, 0, 0.8639], ["Ag", "2n", 0.1711, 0.5, 0.5548], ["Ag", "2n", 0.2898, 0.5, 0.0891], ["In", "2m", 0.4661, 0, 0.6432], ["Ga", "1a", 0, 0, 0], ["Ga", "2n", 0.0588, 0.5, 0.766]], "relaxed_in": "r²SCAN", "starting_structure": "a calculated one from the Alexandria database"}, "ground_state": {"method": "r²SCAN", "program": "our DFT code", "energy_above_hull_meV_per_atom": 68, "magnetic_order": "none"}, "run_times": {"this_property": ["Our DFT code, r²SCAN single point with Bader charges (13 atoms, 336 k-points): 31 s on 16 vCPUs (Intel Xeon)."]}}